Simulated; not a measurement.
{"formula": "MnC12N4H8Se2Cl2", "space_group": "P-1", "property": "infrared spectrum", "method": {"name": "r²SCAN+rVV10, from the harmonic vibrations at Γ and the Born charges, with those charges from Berry phases, and with the electronic permittivity in HSE06", "program": "dft", "known_error": "In our tests of r²SCAN on 200 measured infrared and Raman lines of 41 crystals, half of the frequencies were within 1.6% and nine in ten within 7%, soft ones worst, but no intensity was compared with a measurement; none of those tests was on a magnet."}, "notes": ["In our tests HSE06's electronic permittivity was 5% below the measured one in MnO, and 7 to 25% below PBEsol+U's in four oxides.", "By symmetry, the optical modes are 42Ag, seen in Raman spectra alone; and 42Au, seen in infrared spectra alone.", "Only a few kinds of bond are examined in naming a mode's motion, so it may also stretch others.", "The lines are at their harmonic, transverse frequencies. Stability away from Γ wasn't calculated. Intensities are areas, averaged over directions and for a mole of the formula as it's written. A relative one has the largest as 100, and is null where symmetry forbids the line. Only the main shares of the kinetic energy are given.", "Harmonic stretches of bonds to H lie several per cent above the real ones.", "The remaining notes are on the crystal's structure and ground state.", "Without a U, the gap in r²SCAN+rVV10 of a compound with moments on an open d shell can be several times too narrow.", "r²SCAN+rVV10 can choose the wrong magnetic order, or give one to a crystal that really has none."], "values": {"infrared_active_lines": 42, "strongest_line_cm-1": 754, "its_intensity_km_per_mol": 313, "total_intensity_km_per_mol": 2123, "highest_polar_longitudinal_frequency_cm-1": 3210, "lines": [{"frequency_cm-1": 45, "symmetry": "Au", "relative_intensity": 0, "raman_active": false, "kinetic_energy": "C 35%, Cl 23%, Mn 21%"}, {"frequency_cm-1": 53, "symmetry": "Au", "relative_intensity": 0, "raman_active": false, "kinetic_energy": "C 45%, Mn 15%", "motion": "turns C₆H₄N₂Se groups"}, {"frequency_cm-1": 59, "symmetry": "Ag", "relative_intensity": null, "raman_active": true, "kinetic_energy": "Se 67%, C 17%", "motion": "shifts C₆H₄N₂Se groups"}, {"frequency_cm-1": 60, "symmetry": "Au", "relative_intensity": 0, "raman_active": false, "kinetic_energy": "C 45%, Se 44%", "motion": "turns C₆H₄N₂Se groups"}, {"frequency_cm-1": 68, "symmetry": "Ag", "relative_intensity": null, "raman_active": true, "kinetic_energy": "C 44%, Se 37%"}, {"frequency_cm-1": 81, "symmetry": "Ag", "relative_intensity": null, "raman_active": true, "kinetic_energy": "C 63%, Se 21%", "motion": "shifts C₆H₄N₂Se groups"}, {"frequency_cm-1": 96, "symmetry": "Au", "relative_intensity": 0, "raman_active": false, "kinetic_energy": "C 39%, Mn 24%"}, {"frequency_cm-1": 108, "symmetry": "Ag", "relative_intensity": null, "raman_active": true, "kinetic_energy": "C 71%", "motion": "turns C₆H₄N₂Se groups"}, {"frequency_cm-1": 111, "symmetry": "Au", "relative_intensity": 11, "raman_active": false, "kinetic_energy": "Cl 36%, Se 26%, C 18%"}, {"frequency_cm-1": 119, "symmetry": "Ag", "relative_intensity": null, "raman_active": true, "kinetic_energy": "Se 66%", "motion": "shifts C₆H₄N₂Se groups"}, {"frequency_cm-1": 131, "symmetry": "Ag", "relative_intensity": null, "raman_active": true, "kinetic_energy": "Cl 85%"}, {"frequency_cm-1": 145, "symmetry": "Ag", "relative_intensity": null, "raman_active": true, "kinetic_energy": "C 62%, N 25%", "motion": "turns C₆H₄N₂Se groups"}, {"frequency_cm-1": 149, "symmetry": "Ag", "relative_intensity": null, "raman_active": true, "kinetic_energy": "Cl 81%"}, {"frequency_cm-1": 154, "symmetry": "Au", "relative_intensity": 13, "raman_active": false, "kinetic_energy": "Mn 66%"}, {"frequency_cm-1": 169, "symmetry": "Au", "relative_intensity": 67, "raman_active": false, "kinetic_energy": "Cl 68%, Mn 24%"}, {"frequency_cm-1": 177, "symmetry": "Au", "relative_intensity": 70, "raman_active": false, "kinetic_energy": "Cl 50%, Mn 42%"}, {"frequency_cm-1": 183, "symmetry": "Ag", "relative_intensity": null, "raman_active": true, "kinetic_energy": "C 64%", "motion": "bends C₆H₄N₂Se groups"}, {"frequency_cm-1": 194, "symmetry": "Au", "relative_intensity": 2, "raman_active": false, "kinetic_energy": "C 60%, N 18%", "motion": "bends C₆H₄N₂Se groups"}, {"frequency_cm-1": 210, "symmetry": "Ag", "relative_intensity": null, "raman_active": true, "kinetic_energy": "Cl 97%"}, {"frequency_cm-1": 230, "symmetry": "Au", "relative_intensity": 41, "raman_active": false, "kinetic_energy": "Mn 61%, Cl 37%"}, {"frequency_cm-1": 256, "symmetry": "Au", "relative_intensity": 0, "raman_active": false, "kinetic_energy": "N 61%, C 29%", "motion": "bends C₆H₄N₂Se groups"}, {"frequency_cm-1": 286, "symmetry": "Ag", "relative_intensity": null, "raman_active": true, "kinetic_energy": "N 55%, C 34%", "motion": "bends C₆H₄N₂Se groups"}, {"frequency_cm-1": 350, "symmetry": "Au", "relative_intensity": 54, "raman_active": false, "kinetic_energy": "C 56%, Se 18%, N 16%", "motion": "bends C₆H₄N₂Se groups"}, {"frequency_cm-1": 364, "symmetry": "Ag", "relative_intensity": null, "raman_active": true, "kinetic_energy": "C 55%, Se 19%, N 16%", "motion": "bends C₆H₄N₂Se groups"}, {"frequency_cm-1": 382, "symmetry": "Ag", "relative_intensity": null, "raman_active": true, "kinetic_energy": "C 48%, Se 45%", "motion": "bends C₆H₄N₂Se groups"}, {"frequency_cm-1": 390, "symmetry": "Au", "relative_intensity": 4, "raman_active": false, "kinetic_energy": "C 46%, Se 44%", "motion": "bends C₆H₄N₂Se groups"}, {"frequency_cm-1": 396, "symmetry": "Ag", "relative_intensity": null, "raman_active": true, "kinetic_energy": "N 44%, C 39%", "motion": "bends C₆H₄N₂Se groups"}, {"frequency_cm-1": 404, "symmetry": "Au", "relative_intensity": 22, "raman_active": false, "kinetic_energy": "C 42%, N 39%", "motion": "bends C₆H₄N₂Se groups"}, {"frequency_cm-1": 497, "symmetry": "Au", "relative_intensity": 1, "raman_active": false, "kinetic_energy": "C 51%, N 28%, H 20%", "motion": "bends C₆H₄N₂Se groups"}, {"frequency_cm-1": 507, "symmetry": "Ag", "relative_intensity": null, "raman_active": true, "kinetic_energy": "C 56%, N 26%, H 17%", "motion": "bends C₆H₄N₂Se groups"}, {"frequency_cm-1": 553, "symmetry": "Ag", "relative_intensity": null, "raman_active": true, "kinetic_energy": "C 68%, H 21%", "motion": "bends C₆H₄N₂Se groups"}, {"frequency_cm-1": 556, "symmetry": "Au", "relative_intensity": 0, "raman_active": false, "kinetic_energy": "C 70%, H 20%", "motion": "bends C₆H₄N₂Se groups"}, {"frequency_cm-1": 569, "symmetry": "Au", "relative_intensity": 2, "raman_active": false, "kinetic_energy": "C 70%, N 23%", "motion": "bends C₆H₄N₂Se groups"}, {"frequency_cm-1": 574, "symmetry": "Ag", "relative_intensity": null, "raman_active": true, "kinetic_energy": "C 71%, N 22%", "motion": "bends C₆H₄N₂Se groups"}, {"frequency_cm-1": 618, "symmetry": "Au", "relative_intensity": 0, "raman_active": false, "kinetic_energy": "C 74%, N 17%", "motion": "bends C₆H₄N₂Se groups"}, {"frequency_cm-1": 618, "symmetry": "Ag", "relative_intensity": null, "raman_active": true, "kinetic_energy": "C 75%, N 16%", "motion": "bends C₆H₄N₂Se groups"}, {"frequency_cm-1": 736, "symmetry": "Au", "relative_intensity": 69, "raman_active": false, "kinetic_energy": "N 76%", "motion": "stretches N–Se antisymmetrically"}, {"frequency_cm-1": 741, "symmetry": "Ag", "relative_intensity": null, "raman_active": true, "kinetic_energy": "N 77%", "motion": "stretches N–Se antisymmetrically"}, {"frequency_cm-1": 754, "symmetry": "Au", "relative_intensity": 100, "raman_active": false, "kinetic_energy": "H 69%, C 29%", "motion": "bends C₆H₄N₂Se groups"}, {"frequency_cm-1": 779, "symmetry": "Ag", "relative_intensity": null, "raman_active": true, "kinetic_energy": "N 87%", "motion": "stretches N–Se symmetrically"}, {"frequency_cm-1": 782, "symmetry": "Au", "relative_intensity": 29, "raman_active": false, "kinetic_energy": "N 85%", "motion": "stretches N–Se symmetrically"}, {"frequency_cm-1": 783, "symmetry": "Au", "relative_intensity": 2, "raman_active": false, "kinetic_energy": "C 75%, H 21%", "motion": "bends C₆H₄N₂Se groups"}, {"frequency_cm-1": 787, "symmetry": "Ag", "relative_intensity": null, "raman_active": true, "kinetic_energy": "C 78%, H 17%", "motion": "bends C₆H₄N₂Se groups"}, {"frequency_cm-1": 795, "symmetry": "Ag", "relative_intensity": null, "raman_active": true, "kinetic_energy": "H 77%, C 23%", "motion": "bends C₆H₄N₂Se groups"}, {"frequency_cm-1": 825, "symmetry": "Au", "relative_intensity": 16, "raman_active": false, "kinetic_energy": "N 46%, C 43%", "motion": "stretches C–C symmetrically"}, {"frequency_cm-1": 833, "symmetry": "Ag", "relative_intensity": null, "raman_active": true, "kinetic_energy": "N 45%, C 44%", "motion": "stretches C–C symmetrically"}, {"frequency_cm-1": 864, "symmetry": "Au", "relative_intensity": 5, "raman_active": false, "kinetic_energy": "H 55%, C 43%", "motion": "bends C₆H₄N₂Se groups"}, {"frequency_cm-1": 889, "symmetry": "Ag", "relative_intensity": null, "raman_active": true, "kinetic_energy": "H 66%, C 33%", "motion": "bends C₆H₄N₂Se groups"}, {"frequency_cm-1": 919, "symmetry": "Ag", "relative_intensity": null, "raman_active": true, "kinetic_energy": "C 68%, N 24%", "motion": "bends C₆H₄N₂Se groups"}, {"frequency_cm-1": 919, "symmetry": "Au", "relative_intensity": 4, "raman_active": false, "kinetic_energy": "C 68%, N 23%", "motion": "bends C₆H₄N₂Se groups"}, {"frequency_cm-1": 969, "symmetry": "Ag", "relative_intensity": null, "raman_active": true, "kinetic_energy": "H 74%, C 25%", "motion": "bends C₆H₄N₂Se groups"}, {"frequency_cm-1": 994, "symmetry": "Au", "relative_intensity": 2, "raman_active": false, "kinetic_energy": "H 76%, C 24%", "motion": "bends C₆H₄N₂Se groups"}, {"frequency_cm-1": 1005, "symmetry": "Ag", "relative_intensity": null, "raman_active": true, "kinetic_energy": "H 75%, C 25%", "motion": "bends C₆H₄N₂Se groups"}, {"frequency_cm-1": 1017, "symmetry": "Au", "relative_intensity": 3, "raman_active": false, "kinetic_energy": "C 55%, H 45%", "motion": "stretches C–C"}, {"frequency_cm-1": 1021, "symmetry": "Ag", "relative_intensity": null, "raman_active": true, "kinetic_energy": "C 59%, H 40%", "motion": "stretches C–C"}, {"frequency_cm-1": 1032, "symmetry": "Au", "relative_intensity": 3, "raman_active": false, "kinetic_energy": "H 76%, C 24%", "motion": "bends C₆H₄N₂Se groups"}, {"frequency_cm-1": 1143, "symmetry": "Au", "relative_intensity": 15, "raman_active": false, "kinetic_energy": "H 76%, C 23%", "motion": "bends C₆H₄N₂Se groups"}, {"frequency_cm-1": 1150, "symmetry": "Ag", "relative_intensity": null, "raman_active": true, "kinetic_energy": "H 73%, C 24%", "motion": "bends C₆H₄N₂Se groups"}, {"frequency_cm-1": 1166, "symmetry": "Au", "relative_intensity": 1, "raman_active": false, "kinetic_energy": "H 83%", "motion": "bends C₆H₄N₂Se groups"}, {"frequency_cm-1": 1178, "symmetry": "Ag", "relative_intensity": null, "raman_active": true, "kinetic_energy": "H 81%, C 16%", "motion": "bends C₆H₄N₂Se groups"}, {"frequency_cm-1": 1255, "symmetry": "Au", "relative_intensity": 1, "raman_active": false, "kinetic_energy": "C 49%, H 44%", "motion": "bends C₆H₄N₂Se groups"}, {"frequency_cm-1": 1257, "symmetry": "Ag", "relative_intensity": null, "raman_active": true, "kinetic_energy": "H 48%, C 46%", "motion": "bends C₆H₄N₂Se groups"}, {"frequency_cm-1": 1333, "symmetry": "Au", "relative_intensity": 3, "raman_active": false, "kinetic_energy": "C 57%, N 23%, H 20%", "motion": "stretches C–N"}, {"frequency_cm-1": 1337, "symmetry": "Ag", "relative_intensity": null, "raman_active": true, "kinetic_energy": "C 56%, H 22%, N 22%", "motion": "stretches C–N"}, {"frequency_cm-1": 1369, "symmetry": "Au", "relative_intensity": 0, "raman_active": false, "kinetic_energy": "C 66%, H 24%"}, {"frequency_cm-1": 1370, "symmetry": "Ag", "relative_intensity": null, "raman_active": true, "kinetic_energy": "C 67%, H 23%"}, {"frequency_cm-1": 1384, "symmetry": "Au", "relative_intensity": 4, "raman_active": false, "kinetic_energy": "C 62%, H 25%"}, {"frequency_cm-1": 1385, "symmetry": "Ag", "relative_intensity": null, "raman_active": true, "kinetic_energy": "C 60%, H 25%"}, {"frequency_cm-1": 1471, "symmetry": "Ag", "relative_intensity": null, "raman_active": true, "kinetic_energy": "C 69%, H 30%", "motion": "stretches C–C"}, {"frequency_cm-1": 1474, "symmetry": "Au", "relative_intensity": 22, "raman_active": false, "kinetic_energy": "C 69%, H 30%", "motion": "stretches C–C"}, {"frequency_cm-1": 1508, "symmetry": "Au", "relative_intensity": 22, "raman_active": false, "kinetic_energy": "C 73%"}, {"frequency_cm-1": 1510, "symmetry": "Ag", "relative_intensity": null, "raman_active": true, "kinetic_energy": "C 73%"}, {"frequency_cm-1": 1546, "symmetry": "Ag", "relative_intensity": null, "raman_active": true, "kinetic_energy": "C 89%", "motion": "stretches C–C"}, {"frequency_cm-1": 1548, "symmetry": "Au", "relative_intensity": 42, "raman_active": false, "kinetic_energy": "C 89%", "motion": "stretches C–C"}, {"frequency_cm-1": 1634, "symmetry": "Au", "relative_intensity": 0, "raman_active": false, "kinetic_energy": "C 89%", "motion": "stretches C–C"}, {"frequency_cm-1": 1634, "symmetry": "Ag", "relative_intensity": null, "raman_active": true, "kinetic_energy": "C 88%", "motion": "stretches C–C"}, {"frequency_cm-1": 3160, "symmetry": "Ag", "relative_intensity": null, "raman_active": true, "kinetic_energy": "H 92%", "motion": "stretches C–H"}, {"frequency_cm-1": 3162, "symmetry": "Au", "relative_intensity": 15, "raman_active": false, "kinetic_energy": "H 92%", "motion": "stretches C–H"}, {"frequency_cm-1": 3178, "symmetry": "Ag", "relative_intensity": null, "raman_active": true, "kinetic_energy": "H 92%", "motion": "stretches C–H"}, {"frequency_cm-1": 3179, "symmetry": "Au", "relative_intensity": 6, "raman_active": false, "kinetic_energy": "H 92%", "motion": "stretches C–H"}, {"frequency_cm-1": 3182, "symmetry": "Au", "relative_intensity": 1, "raman_active": false, "kinetic_energy": "H 91%", "motion": "stretches C–H"}, {"frequency_cm-1": 3185, "symmetry": "Ag", "relative_intensity": null, "raman_active": true, "kinetic_energy": "H 91%", "motion": "stretches C–H"}, {"frequency_cm-1": 3210, "symmetry": "Au", "relative_intensity": 23, "raman_active": false, "kinetic_energy": "H 92%", "motion": "stretches C–H"}, {"frequency_cm-1": 3211, "symmetry": "Ag", "relative_intensity": null, "raman_active": true, "kinetic_energy": "H 92%", "motion": "stretches C–H"}]}, "structure": {"cell": {"a": 3.693, "b": 9.228, "c": 10.59, "alpha": 79.65, "beta": 82.22, "gamma": 82.74}, "sites": [["Mn", "1a", 0, 0, 0], ["C", "2i", 0.0635, 0.5066, 0.6842], ["C", "2i", 0.0593, 0.3545, 0.1363], ["C", "2i", 0.0739, 0.4803, 0.1858], ["C", "2i", 0.0934, 0.7675, 0.7821], ["C", "2i", 0.2078, 0.6217, 0.6015], ["C", "2i", 0.2217, 0.7556, 0.6482], ["N", "2i", 0.1335, 0.8967, 0.8161], ["N", "2i", 0.3535, 0.8744, 0.5759], ["H", "2i", 0.0519, 0.4023, 0.652], ["H", "2i", 0.1672, 0.3452, 0.0377], ["H", "2i", 0.195, 0.5737, 0.1255], ["H", "2i", 0.3136, 0.6145, 0.502], ["Se", "2i", 0.3326, 0.0133, 0.6742], ["Cl", "2i", 0.4911, 0.1687, 0.8959]], "relaxed_in": "r²SCAN+rVV10", "starting_structure": "a measured one from the Crystallography Open Database"}, "ground_state": {"method": "r²SCAN+rVV10", "program": "dft", "energy_above_hull_meV_per_atom": 302, "magnetic_order": "antiferromagnetic"}, "notes_on_the_results": {"notes": ["The Born charges, as means over directions and each element's atoms, are 2.39 for Mn, −0.04 for C, −0.59 for N, 0.13 for H, 0.97 for Se and −1.30 for Cl. A line's dipole needn't follow from the mean Born charges, since their principal values run from 1.69 to 2.80 for Mn, from −0.48 to 0.33 for C, from −1.11 to 0.02 for N and from 0.22 to 1.99 for Se."]}, "run_times": {"this_property": ["r²SCAN+rVV10 finite-difference Γ-point phonons with their ground state (58 atoms, 45 k-points, spin-polarised): 2.1 h on 16 vCPUs (Intel Xeon).", "r²SCAN+rVV10 single point with Berry-phase polarisation, 88 runs (58 atoms, 80 k-points, spin-polarised): 30 s to 4.6 min each on 16 vCPUs, summing to 3.3 h.", "HSE06 single point (58 atoms, 12 k-points, spin-polarised): 4.4 min on 16 vCPUs (Intel Xeon).", "HSE06 DFPT permittivity and Born charges with their ground state (58 atoms, 12 k-points, further k-points of its own for the field's response, spin-polarised): 23 min on 32 vCPUs (Intel Xeon).", "Together these used 99 vCPU-hours."]}}